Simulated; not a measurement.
{"subject": "Segregation of P in place of Sc to the Σ11 (113)[1-10] symmetric tilt boundary of Al3Sc (L12)", "series": ["Guests in place of Sc at the Σ11 (113)[1-10] symmetric tilt boundary of Al3Sc (L12), in which the guest changes", "P in place of Sc at the grain boundaries of Al3Sc (L12), in which the boundary changes"], "method": "Plane-wave PAW r²SCAN, at a cutoff of 330 eV, with no spin–orbit coupling, zero-point energy or entropy. The periodic cell has 176 sites and one guest for every 1.11 nm² of the boundary, 10.0 Å from its images. Its size is fixed, and its second boundary, whose atoms are held, is 13.8 Å away. The learned potential PET-MAD proposed forms at the boundary from 34 starts. r²SCAN relaxed 5 of those forms, mostly the likeliest to be lowest. The perfect crystal, in a cell of 108 sites, was searched likewise. Throughout, the perfect crystal included, the guest replaces one Sc atom. It may prefer another sort of site, which isn't compared here. A guest beside a vacancy wasn't tried, and a large one may lie lower there. Relaxations ran to 0.015 eV/Å, looser than the program's default, on 4 k-points with a Gaussian smearing of 0.25 eV. Each energy is a single point on 18 k-points, at a smearing of 0.15 eV, with a search for lower electronic states, extrapolated to no smearing. In those the program solves a few k-points and interpolates to the rest, which isn't its default, and the search's trials take a coarser mesh. The other cells' meshes are about as dense. The other methods are such single points on r²SCAN's lowest structures, scaled to their own volume of Al3Sc: PBEsol (300 eV, lengths × 0.9961) and RPBE (300 eV, lengths × 1.0128). Neighbours are an element's atoms up to 1.25 times as far as its nearest. A Bader charge is left out where the program warned that the basins are ill-defined. A segregation energy is a form's energy less that of the guest's lowest form in the perfect crystal, so a negative one means that the boundary binds it. Whether the guest would dissolve or precipitate isn't tested.", "known_errors": "In our tests on 6 cases in conducting compounds, twice the area moved the lowest segregation energy by 0.03 eV on average (3% of the mean size, and at most 0.05 eV), and the change in the work of separation by 0.02 eV on average (2% of the mean size, and at most 0.03 eV). Harder searches on other potentials found a form over 0.05 eV lower, in the bulk or at the boundary, in 1 of 20 random cases, and on the faces in 1 of 20. The wider cells were of NiAl, RuAl and TiN, the searches were in those, ZrN and TaN, and neither had a silicide or an antisite.", "lab_check": "Too few measurements could be compared to pass or fail our segregation energies in conducting compounds. Against the only one, a loosely measured free energy in NiAl, r²SCAN bound the guest too strongly, by 438% of the measured size.", "clean_boundary": {"method": "r²SCAN", "crystal": "L12", "sigma": 11, "disorientation_deg": 50.48, "energy_J_m2": 0.538, "excess_volume_A": 0.29, "work_of_separation_J_m2": 2.57, "roomiest_hole_radius_A": 2.23, "roomiest_hole_radius_in_the_bulk_A": 2.04, "repeat_in_coincidence_cells": 1, "found_by": "A search of 1,468 trials on interatomic potentials, ranked by the learned PET-MAD, varied the grains' slide, the boundary's number of atoms and its repeat, at the crystal's composition. r²SCAN relaxed the lowest candidates, and this is the lowest of those that ended soundly, or the simplest that ties with it."}, "in_the_perfect_crystal": [{"form": "in place of Sc", "r²SCAN": {"site_without_the_guest": {"neighbours": "12 Al at a mean 2.89 Å", "Voronoi_volume_A3": 17.1}, "guest_off_that_site_A": 1.06, "guest_to_neighbours_A": {"Al": [2.38, 2.38, 2.38, 2.38], "Sc": [2.99]}, "guest_Voronoi_volume_A3": 16.3, "largest_move_of_the_host_A": 0.13, "guest_Bader_charge_e": -2.54}}], "at_the_boundary": [{"form": "in place of Sc, 1.3 Å from the plane", "such_places_per_nm2": 3.61, "r²SCAN": {"site_without_the_guest": {"neighbours": "10 Al at a mean 2.91 Å and 1 Sc at a mean 2.94 Å", "Voronoi_volume_A3": 18.3}, "guest_off_that_site_A": 1.18, "guest_to_neighbours_A": {"Al": [2.37, 2.37, 2.42, 2.58], "Sc": [2.69, 2.95]}, "guest_Voronoi_volume_A3": 16.8, "largest_move_of_the_host_A": 0.43, "guest_Bader_charge_e": -2.43, "segregation_energy_eV": -1.54}}, {"form": "off its site, on the plane, with one Sc site (the roomiest) left empty 1.7 Å away", "such_places_per_nm2": 1.81, "r²SCAN": {"site_without_the_guest": {"neighbours": "12 Al at a mean 2.95 Å", "Voronoi_volume_A3": 18.6}, "guest_off_that_site_A": 1.67, "guest_to_neighbours_A": {"Al": [2.37, 2.39, 2.39, 2.7, 2.7], "Sc": [2.68, 2.69]}, "guest_Voronoi_volume_A3": 17.1, "largest_move_of_the_host_A": 0.21, "guest_Bader_charge_e": -2.57, "segregation_energy_eV": -0.92}}, {"form": "in place of Sc, 1.9 Å from the plane", "such_places_per_nm2": 3.61, "r²SCAN": {"site_without_the_guest": {"neighbours": "12 Al at a mean 2.90 Å", "Voronoi_volume_A3": 17.3}, "guest_off_that_site_A": 1.12, "guest_to_neighbours_A": {"Al": [2.38, 2.42, 2.42, 2.61, 2.78, 2.81], "Sc": [2.92]}, "guest_Voronoi_volume_A3": 16.7, "largest_move_of_the_host_A": 0.34, "guest_Bader_charge_e": -2.41, "segregation_energy_eV": -0.46}}, {"form": "in place of Sc, 2.6 Å from the plane (the tightest site)", "such_places_per_nm2": 3.61, "r²SCAN": {"site_without_the_guest": {"neighbours": "12 Al at a mean 2.89 Å", "Voronoi_volume_A3": 17.1}, "guest_off_that_site_A": 1.25, "guest_to_neighbours_A": {"Al": [2.37, 2.37, 2.42, 2.42, 2.74], "Sc": [2.95]}, "guest_Voronoi_volume_A3": 16.5, "largest_move_of_the_host_A": 0.33, "segregation_energy_eV": -0.32}}], "lowest_form": {"segregation_energy_eV": {"r²SCAN": -1.54, "PBEsol": -1.35, "RPBE": -1.28}, "agreement": "The methods agree on the sign. In r²SCAN, PBEsol and RPBE the boundary binds the guest. They span 0.26 eV, or 17% of the largest."}, "cohesion": {"method": "The cell is parted at the weakest cut that was found for the clean boundary (others may be as weak) by 13 Å of vacuum, with a dipole correction, and relaxed. The change in the work of separation is the guest's energy on the faces less that in its lowest form at the boundary (Rice and Wang's measure), so a positive one strengthens it and a negative one embrittles it. This is ideal brittle parting, with no plasticity, and it matters only as far as the guest gathers there. r²SCAN relaxed 3 of the potential's forms on the faces.", "lab_check": "Too few measurements could be compared to pass or fail our changes to cohesion in conducting compounds. r²SCAN had the right sign for 0 of 2 guests that mechanical tests find to strengthen NiAl's boundaries, or for 2 of 2 with the guest left where the cut finds it. No other compound was checked.", "with_the_guest_in_its_lowest_form_on_or_just_under_either_face": {"form": "1.3 Å beyond the outermost plane of a face that ends in Al and Sc, with one Sc site left empty on the other face", "r²SCAN": {"site_without_the_guest": {"neighbours": "7 Al at a mean 2.88 Å"}, "guest_to_neighbours_A": {"Al": [2.29, 2.29], "Sc": [2.69]}, "largest_move_of_the_host_A": 0.28, "guest_Bader_charge_e": -1.88, "change_in_work_function_eV": 0.35}}, "with_the_guest_left_where_that_cut_finds_it": "the same form"}, "structure": {"about": "The lowest form at the boundary, relaxed in r²SCAN, in Å, from the guest outwards. The boundary is normal to z.", "cell": [[11.559, 0.0, 0.0], [-2.89, 9.584, 0.0], [0.0, 0.0, 27.679]], "atoms": "P 0.00 0.00 0.00; Al -0.88 -1.78 -1.29; Al 0.96 -1.59 1.48; Al 2.20 0.99 0.01; Al 0.63 0.54 -2.45; Sc -0.72 0.86 2.45; Sc 2.09 -1.68 -1.23; Al -2.36 -1.41 1.31; Al -2.21 0.47 -2.46; Al 0.67 3.10 -1.16; Al -3.51 0.84 -0.03; Al 2.19 0.90 2.76; Al -2.14 3.02 -1.16; Al -0.74 3.67 1.31; Al 0.68 -3.91 -0.01; Al 3.63 -1.27 1.36; Al -0.74 -1.74 3.82; Sc -3.71 -1.72 -1.30; Al 0.66 -2.13 -3.69; Sc 2.17 3.51 1.36; Al 3.55 0.47 -2.49; Al -2.22 -3.89 -0.02; Al -3.64 0.85 2.68; Sc -0.77 2.66 -3.70; Sc 2.16 -1.71 3.98; Al 0.71 -3.95 2.72; Al -2.23 -2.14 -3.74; Al 3.57 3.13 -1.21; Al 0.68 3.07 3.84; Al -0.78 0.04 -4.94; Al 2.12 2.65 -3.68; Sc -0.75 -4.34 -2.50; Sc 5.06 0.90 -0.13; Al 0.68 0.45 5.11; Sc -3.66 3.43 1.33; Al -2.21 -3.90 2.69; Al 3.58 -3.84 -0.02; Al -2.18 3.04 3.84; Sc 2.12 0.04 -4.95; Al -5.08 -1.28 1.34; Al 2.14 -4.34 -2.45; Al 5.00 -1.74 -1.23; Al -2.16 0.45 5.10; Al 3.55 -2.14 -3.71; Sc -3.64 -1.73 3.95; Al -5.09 0.46 -2.52; Al -3.64 2.63 -3.71; Sc 5.06 0.90 2.82; Al 3.58 -3.85 2.69; Al -5.05 3.09 -1.22; Al 3.59 3.10 3.89; Al -3.64 -4.33 -2.48; Sc -3.66 0.02 -4.98; Al 3.59 0.45 5.19; Al 0.68 2.21 -6.18; Al 5.04 -1.76 3.90; Al -5.11 -2.15 -3.74; Sc -0.76 -2.57 -6.17; Al 0.68 -2.16 6.38; Sc -0.74 -4.34 5.15; Al 0.68 -4.76 -4.95; Sc -0.75 2.63 6.36; Al -2.21 2.21 -6.19; Al 2.12 -2.58 -6.18; Al 5.00 0.04 -4.97; Al 2.14 -4.36 5.14; Sc 5.03 -4.31 -2.50; Al -2.18 -2.17 6.38; Al -5.06 3.09 3.89; Al 2.14 2.62 6.36; Al -2.21 -4.77 -4.97; Al -5.07 0.44 5.18; Al 0.68 -0.41 -7.42; Al 3.57 2.21 -6.19; Al 6.47 -3.86 -0.02; Al -6.53 3.57 1.33; Al -3.66 -2.59 -6.20; Al -0.75 0.02 7.61; Al -3.64 -4.34 5.15; Al 3.60 -2.17 6.40; Al 3.57 -4.76 -4.95; Al -2.21 -0.41 -7.43; Al -3.63 2.62 6.36; Sc 2.14 0.01 7.62; Sc -6.55 2.65 -3.68; Al 6.49 -3.87 2.69; Al 3.57 -0.41 -7.43; Al -5.10 2.21 -6.19; Sc 5.01 -2.58 -6.19; Sc 5.03 -4.35 5.16; Sc -3.63 0.01 7.62; Al -5.08 -2.18 6.40; Sc -0.76 4.38 -7.45; Al -0.76 1.76 -8.69; Al 2.13 4.38 -7.45; Al -5.10 -0.41 -7.44; Al 0.70 -4.79 7.62; Al 0.70 4.79 7.63; Sc 2.13 1.76 -8.66; Al 0.69 2.19 8.85; Al 5.03 0.02 7.65; Al 0.68 -3.02 -8.64; Sc -0.75 -2.60 8.85; Al -2.19 -4.79 7.63; Al -3.65 4.38 -7.44; Al -2.19 2.19 8.85; Al -2.20 -3.02 -8.65; Al 6.46 -4.77 -4.97; Al 2.14 -2.61 8.85; Sc -6.52 2.62 6.36; Sc -3.65 1.76 -8.67; Al 3.59 2.19 8.86; Al 3.57 -3.03 -8.65; Al -3.64 -2.61 8.85; Sc -0.76 -0.88 -9.89; Al 0.70 -0.42 10.09; Al 5.02 1.76 -8.69; Al 2.13 -0.82 -9.94; Al -2.20 -0.42 10.09; Al -5.08 2.19 8.86; Sc 5.03 -2.60 8.86; Al -3.65 -0.82 -9.94; Al 0.69 3.90 -9.95; Al 3.58 -0.42 10.10; Sc -6.54 4.38 -7.47; Al -2.21 3.90 -9.95; Sc -0.75 4.36 10.12; Al 6.48 -4.79 7.63; Sc 5.02 -0.88 -9.89; Al 6.46 -3.02 -8.65; Al 2.14 4.37 10.12; Al 0.68 1.28 -11.15; Al 3.56 3.90 -9.95; Al -5.08 -0.42 10.10; Al -2.19 1.28 -11.15; Al -0.75 1.75 11.36; Al -3.64 4.37 10.11; Sc 2.14 1.75 11.33; Al -0.76 -3.47 -11.12; Al 0.69 -3.04 11.31; Sc 2.13 -3.48 -11.03; Al 3.59 1.28 -11.15; Al -5.09 3.90 -9.95; Al -2.19 -3.03 11.31; Sc -3.64 1.75 11.33; Sc -3.65 -3.48 -11.03; Al 3.58 -3.03 11.32; Al -5.10 1.28 -11.15; Al 5.03 1.75 11.36; Al 0.65 -1.31 -12.51; Sc -0.75 -0.88 12.55; Al 5.02 -3.47 -11.12; Al -2.17 -1.31 -12.51; Sc -6.53 4.36 10.13; Al 2.13 -0.83 12.61; Al -0.76 3.41 -12.51; Al 3.61 -1.31 -12.51; Al -3.64 -0.83 12.61; Sc 2.13 3.54 -12.51; Al 0.70 3.90 12.61; Al 6.47 -3.03 11.32; Al -2.21 3.90 12.61; Sc -3.65 3.54 -12.51; Sc 5.03 -0.88 12.55; Al -5.12 -1.31 -12.51; Al 3.57 3.90 12.62; Al 0.68 1.28 13.82; Al -2.19 1.28 13.82; Al -5.08 3.90 12.61; Al -0.76 -3.47 13.79; Sc 2.13 -3.48 13.70; Al 3.59 1.28 13.82; Al -6.54 3.41 -12.51; Sc -3.65 -3.48 13.70; Al -5.10 1.28 13.82; Al 5.02 -3.47 13.79"}, "run_times": ["relaxations with the learned potential PET-MAD, which propose the guest's sites, 3 runs (108 to 176 atoms): 86 to 274 s each on 16 vCPUs (AMD EPYC, Intel Xeon).", "r²SCAN relaxation, 15 runs (108 to 176 atoms): 29 to 1,253 s each on 8 vCPUs (AMD EPYC, Intel Xeon).", "r²SCAN single point, with a search for lower electronic states, in the DFT code, 2 runs (108 atoms): 178 to 216 s each on 8 vCPUs (AMD EPYC).", "PBEsol stresses of the perfect crystal, for its lattice, in the DFT code (4 atoms): 5 s on 16 vCPUs (AMD EPYC).", "PBEsol single point, with a search for lower electronic states, in the DFT code, 2 runs (108 atoms): 68 to 84 s each on 8 vCPUs (AMD EPYC).", "RPBE stresses of the perfect crystal, for its lattice, in the DFT code (4 atoms): 5 s on 16 vCPUs (AMD EPYC).", "RPBE single point, with a search for lower electronic states, in the DFT code, 2 runs (108 atoms): 93 to 97 s each on 8 vCPUs (AMD EPYC).", "r²SCAN single point, with a search for lower electronic states, in the DFT code, 6 runs (176 atoms): 561 to 738 s each on 16 vCPUs (AMD EPYC, Intel Xeon).", "PBEsol single point, with a search for lower electronic states, in the DFT code (176 atoms): 208 s on 16 vCPUs (Intel Xeon).", "PBEsol single point, with a search for lower electronic states, in the DFT code, 2 runs (176 atoms): 17 to 23 s each on one H200.", "RPBE single point, with a search for lower electronic states, in the DFT code (176 atoms): 179 s on 16 vCPUs (AMD EPYC 9R45).", "RPBE single point, with a search for lower electronic states, in the DFT code, 2 runs (176 atoms): 30 s each on one H200.", "r²SCAN single point, with a search for lower electronic states, in the DFT code (176 atoms): 45 s on one H200.", "PBEsol single point, with a search for lower electronic states, in the DFT code (176 atoms): 23 s on one H100.", "RPBE single point, with a search for lower electronic states, in the DFT code (176 atoms): 23 s on one H100."]}